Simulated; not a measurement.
{"formula": "RbTlPbF6", "space_group": "P312", "property": "spin–orbit splittings at the band edges", "method": {"name": "r²SCAN with spin–orbit coupling", "program": "dft", "known_error": "In our tests on 11 semiconductors with no atom heavier than tellurium, r²SCAN's split-off energies were typically 5% under the measured ones (in Carrier and Wei, arXiv:cond-mat/0403409), while its gaps are usually too narrow, and its spin splittings have had only one test against measurement (Sakano et al., arXiv:1205.3005)."}, "notes": ["The bands, and so the gap, were made self-consistent with spin–orbit coupling, with no atom moved.", "Coordinates of k are in the reciprocal axes of the conventional cell.", "The remaining notes are on the crystal's structure and ground state.", "The gap of a halide in r²SCAN is typically 25 to 35% too narrow, by our tests."], "values": {"r²SCAN_gap_without_the_coupling_eV": 3.63, "r²SCAN_gap_with_the_coupling_eV": 3.57, "valence_top_at": "near k = (0.67, −0.33, 0.25)", "conduction_bottom_at": "near k = (0.67, −0.33, 0.08)", "valence_spin_splitting_meV": 10, "conduction_spin_splitting_meV": 86}, "structure": {"cell": {"a": 6.343, "c": 5.472}, "sites": [["Rb", "1a", 0, 0, 0], ["Tl", "1d", "1/3", "2/3", 0.5], ["Pb", "1f", "2/3", "1/3", 0.5], ["F", "6l", 0.0304, 0.3872, 0.2885]], "relaxed_in": "r²SCAN", "starting_structure": "a calculated one from the Alexandria database"}, "ground_state": {"method": "r²SCAN", "program": "dft", "energy_above_hull_meV_per_atom": 69, "magnetic_order": "none"}, "notes_on_the_results": {"notes": ["Without the coupling, neither edge is a threefold level that lies clear of the other bands, so no split-off energy is given.", "Spins at the valence edge: the band's two branches lie 9.8 meV apart. The edge is a valley away from the k-points at which time reversal makes them meet, so it has no linear coefficient.", "Spins at the conduction edge: the band's two branches lie 86 meV apart, with their spins along [0 0 1]. The edge is a valley away from the k-points at which time reversal makes them meet, so it has no linear coefficient. Of such points the band comes nearest to the edge at M, 30 meV higher, near which its branches part by 2αk, with α of 0.19 eV Å roughly along [0 1 0] and next to nothing across it."]}, "run_times": {"this_property": ["r²SCAN+SOC single point with band energies (9 atoms, 80 k-points, with a search for the band edges over many further k-points): 27 s on 16 vCPUs (Intel Xeon)."]}}